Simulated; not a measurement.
{"formula": "NiSe3O9", "space_group": "Cc", "property": "orbital make-up of the electronic states", "method": {"name": "r²SCAN+U (U = 2.4 eV on Ni), with Löwdin's projections of the states", "program": "our DFT code", "known_error": "In our tests on eleven compounds of Cr to Ni, VASP's U, which acts on other orbitals than our DFT code's, gave the d states 1 to 9 points more of the valence edge, in one made the lowest empty state another band's, and moved the d states' centre up by up to 0.4 eV and the anion's p down by up to 0.6 in the five where those were compared, while another choice of orbitals often changes a share by 10 to 60% of itself."}, "notes": ["Our DFT code projects the states on free atoms' orbitals, made orthogonal by Löwdin's method, and our own script averages over energy, so counts and shares are approximate.", "A shell's centre is the mean energy of the middle 80% of its filled states, over all its element's atoms, and its marks are the means around their 10% and 90% points. Its count includes its share of the bonds, so a formally empty shell has one too.", "What a shell has below the lowest energy that is counted, as in the 2s bands of N, O and F, is left out, so its count can be short.", "Energies are from the valence-band top, and states are counted down to −12 eV. A shell may have gaps between its marks, so its centre is a mean and needn't be a level. Weight in a distant band can pull a mark far out, and the centre too.", "The U lowers the filled states of the shell that it acts on and raises the empty ones, so these figures depend on its size.", "The shares of the highest filled and the lowest empty state are means over any states that are degenerate with them. Those within 0.3 eV can differ, since a flatter band nearby can outweigh that state.", "The rest of the states lies in shells that aren't named, such as most elements' outer s, or in no orbital, as between the atoms. Most metals' empty p shells aren't projected on, so their neighbours' counts and shares take in part of that weight.", "These states are calculated without spin–orbit coupling, which would split Se 4p.", "The remaining notes are on the crystal's structure and ground state.", "In our tests on oxides of divalent Mn or Ni, the gap in r²SCAN with a U was mostly too narrow, by up to 1.8 eV.", "r²SCAN+U can choose the wrong magnetic order, or give one to a crystal that really has none."], "values": {"filled_shells": {"Ni 3d": {"electrons_per_atom": 8.2, "centre_eV": -2.22, "lower_mark_eV": -4.8, "upper_mark_eV": -0.5}, "Se 4p": {"electrons_per_atom": 1.7, "centre_eV": -5.19, "lower_mark_eV": -8.3, "upper_mark_eV": -2.0}, "O 2p": {"electrons_per_atom": 4.8, "centre_eV": -2.65, "lower_mark_eV": -6.7, "upper_mark_eV": -0.6}}, "shares_within_0.3_eV_of_the_valence_band_top_percent": {"O 2p": 73, "Ni 3d": 16, "Se 4p": 4, "the rest": 6}, "shares_within_0.3_eV_of_the_conduction_band_bottom_percent": {"Se 4p": 39, "O 2p": 37, "Ni 3d": 6, "the rest": 18}, "shares_of_the_highest_filled_state_percent": {"O 2p": 79, "Ni 3d": 14, "Se 4p": 2, "the rest": 5}, "shares_of_the_lowest_empty_state_percent": {"O 2p": 37, "Se 4p": 35, "Ni 3d": 3, "the rest": 25}}, "structure": {"cell": {"a": 13.826, "b": 6.294, "c": 9.906, "beta": 120.07}, "sites": [["Ni", "4a", 0, 0.2352, 0], ["Se", "4a", 0.1048, 0.1112, 0.77], ["Se", "4a", 0.2433, 0.4972, 0.739], ["Se", "4a", 0.3961, 0.0584, 0.7139], ["O", "4a", 0.0001, 0.1622, 0.7991], ["O", "4a", 0.06, 0.0614, 0.5872], ["O", "4a", 0.1545, 0.3847, 0.7975], ["O", "4a", 0.1686, 0.3254, 0.1095], ["O", "4a", 0.2071, 0.0263, 0.3956], ["O", "4a", 0.2764, 0.3045, 0.656], ["O", "4a", 0.3433, 0.4073, 0.3995], ["O", "4a", 0.4487, 0.0337, 0.9029], ["O", "4a", 0.4868, 0.1997, 0.6913]], "relaxed_in": "r²SCAN+U (U = 2.4 eV on Ni)", "starting_structure": "a calculated one from the Alexandria database"}, "ground_state": {"method": "r²SCAN+U", "program": "our DFT code", "energy_above_hull_meV_per_atom": 59, "magnetic_order": "antiferromagnetic"}, "run_times": {"this_property": ["Our DFT code, r²SCAN+U single point with density of states (26 atoms, 5×5×5 k-mesh, 11×11×11 k-mesh for the density of states, spin-polarised): 11 min on 16 vCPUs (AMD EPYC)."]}}